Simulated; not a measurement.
{"formula": "C14H24N6Rb2", "space_group": "P-1", "property": "band gap under pressure", "method": {"name": "r²SCAN+rVV10, from cells of slightly less and more volume with the shape and atoms relaxed, at 0 K", "program": "dft", "known_error": "In our tests of r²SCAN on nine mostly stiff crystals without moments, the gap's dE/d ln V was on average 1.0 eV from the measured one and its dE/dP 7 meV per GPa, though a soft crystal's error per GPa can be many times that."}, "notes": ["Its molecules, chains or layers are only weakly bound to one another, so the modulus, and any slope per GPa, is rough."], "caution": "Some of these results are doubtful; see the notes after them.", "values": {"gap_slope_with_pressure_meV_per_GPa": -26.3, "gap_slope_with_log_volume_eV": 0.42, "least_direct_gap_slope_with_log_volume_eV": 0.46, "hydrostatic_bulk_modulus_GPa": 16.2}, "structure": {"cell": {"a": 6.09, "b": 7.524, "c": 9.383, "alpha": 97.3, "beta": 98.8, "gamma": 104.29}, "sites": [["Rb", "2i", 0.0435, 0.2368, 0.0239], ["C", "2i", 0.1657, 0.5042, 0.7341], ["C", "2i", 0.1897, 0.9862, 0.3473], ["C", "2i", 0.2515, 0.4164, 0.6242], ["C", "2i", 0.3951, 0.1124, 0.3034], ["C", "2i", 0.4406, 0.5975, 0.1852], ["C", "2i", 0.4556, 0.4863, 0.9253], ["C", "2i", 0.4624, 0.3705, 0.6694], ["N", "2i", 0.0323, -0.002, 0.7298], ["N", "2i", 0.2546, 0.544, 0.8768], ["N", "2i", 0.4112, 0.0558, 0.1503], ["H", "2i", 0.0077, 0.5463, 0.7024], ["H", "2i", 0.0639, 0.8803, 0.6813], ["H", "2i", 0.1603, 0.105, 0.7129], ["H", "2i", 0.1693, 0.3962, 0.5105], ["H", "2i", 0.2082, 0.018, 0.4668], ["H", "2i", 0.1926, 0.8409, 0.3212], ["H", "2i", 0.2786, 0.6296, 0.1509], ["H", "2i", 0.3813, 0.2559, 0.3169], ["H", "2i", 0.4709, 0.9404, 0.1432], ["H", "2i", 0.4485, 0.8848, 0.6191], ["H", "2i", 0.4516, 0.6858, 0.4115], ["H", "2i", 0.4661, 0.8418, 0.8771]], "relaxed_in": "r²SCAN+rVV10", "starting_structure": "a measured one from the Crystallography Open Database"}, "ground_state": {"method": "r²SCAN+rVV10", "program": "dft", "energy_above_hull_meV_per_atom": 134, "band_gap_eV": 0.76, "magnetic_order": "none"}, "notes_on_the_results": {"notes": ["With 2% less and more volume (steps of 0.02 in ln V), and the shape and atoms relaxed, the pressure changes by +0.35 and −0.30 GPa, which is a bulk modulus of 16.2 GPa. Each 1% of volume changes a by 0.35%, b by 0.30% and c by 0.35%, and the angles too.", "The r²SCAN+rVV10 gap changes by −9 meV when squeezed and by +8 meV when stretched, so dE/d ln V is 0.42 eV and dE/dP is −26.3 meV per GPa.", "The least direct gap changes by −10 meV when squeezed and by +9 meV when stretched, so its dE/d ln V is 0.46 eV and its dE/dP is −28.6 meV per GPa.", "A slope of under 1 eV in the volume is within the method's error, so even its sign is unsure.", "The remaining notes are on the crystal's structure and ground state.", "Its volume ends 5% smaller than in the measured structure from which it began. The calculation leaves out thermal and zero-point expansion.", "At its size, the gap in r²SCAN+rVV10 is typically 20 to 40% too narrow, by our tests, and can be under half the real one."]}, "run_times": {"this_property": ["r²SCAN+rVV10 relaxation in a fixed cell, 11 runs (46 atoms, 112 k-points): from 23 s (1 step) to 99 s (10 steps) on 16 vCPUs, summing to 11 min.", "r²SCAN+rVV10 single point with band energies, 3 runs (46 atoms, 60 k-points): from 13 s (bands at 30 k-points) to 26 s (bands at 78 k-points) on 16 vCPUs (AMD EPYC), summing to 58 s.", "Together these used 3.2 vCPU-hours."]}}